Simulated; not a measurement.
{"material": "amorphous Ti₀.₈Ca₀.₂O₁.₈ on GaN", "family": "amorphous insulators on GaN and silicon carbide", "design": {"channel": "GaN", "host": "Ti", "guest": "Ca", "share": 0.2, "nitrogen": 0}, "what": "one periodic stack of amorphous Ti₀.₈Ca₀.₂O₁.₈ and GaN(0001), with two interfaces", "formula": "Ca8Ga120Ti32H18N120O81", "method": "Quenched from the melt with the learned potential PET-MAD, and partly relaxed in r²SCAN with the channel's inner planes held. The barriers use this stack's line-up, HSE06 edges for the channel, and dielectric-dependent PBE0 edges for the vibrating glass. The channel is two mirrored halves, whose backs are capped with hydrogen and face each other across a gap.", "check_against_measurements": {"summary": "Barriers for holes were compared with 18 photoemission values from three groups, mostly of simple oxides on GaN. A change of insulator within one group's values was 0.63 eV off, against 1.03 eV for predicting no change, but among the metal oxides alone it was hardly better than predicting no change. Barriers for electrons failed the same check (1.6 eV off, no better than no change), and oxynitrides, the interface's own dipole and the other properties are unchecked.", "properties": {"barrier for holes": {"bar": "missed, with an error in a change of 0.63 eV, where 0.5 was allowed and predicting no change gives 1.03", "least_change_taken_as_resolved": "0.65 eV"}}, "failed": {"barrier for electrons": "an error in a change of 1.63 eV, against a bar of 0.50 and 1.60 for predicting no change"}}, "known_limit": "Against 12 measured cases on GaN and SiC, ten of this method's conduction edges were within about 0.8 eV, as often high as low. MgO's was about 3 eV too low, and that of an oxide of Al and Ti 1.5 eV too high. So a change in the barrier for electrons between insulators was no better than predicting none.", "caveats": ["By our own rule, a cell is partly crystallised if its cations' strongest Bragg peak is over half a perfect crystal's. Glassy ones have 0.15 to 0.4 of it, and some lie between.", "The hybrid's gaps of these glasses can miss those of real films by about 2 eV either way. Silica's is 9.9 eV against a measured 8.9 (Afanas'ev and Stesmans, 2000), and MgO's barriers on GaN are 2.3 eV for holes and 0.1 for electrons, against a measured 1.2 and 2.8 (Supardan and colleagues, 2019)."], "against_photoemission": "This very pair wasn't compared. In the check's TiO₂ on GaN, the insulator's conduction edge over the channel's valence edge is 0.53 eV above one group's measured value, and the barrier for holes is 0.34 eV above one group's measured value. This design may miss by another amount.", "quench_ps": 13.8, "partly_crystallised": false, "strongest_bragg_peak_of_the_cations": 0.291, "barriers_ev": {"electrons": 0.528, "holes": 1.241}, "r2scan_gap_at_one_k_point_ev": 2.204, "largest_force_left_ev_angstrom": 0.106, "structure_from_learned_potential": {"lattice_angstrom": [[9.567, 5.524, 0.0], [-9.567, 5.524, 0.0], [0.0, 0.0, 46.539]], "sites_fractional": [["Ga", 0.9999, 0.5028, 0.6025], ["Ga", 0.1703, 0.8337, 0.603], ["Ga", 0.0024, 0.0044, 0.6031], ["Ga", 0.1678, 0.3417, 0.6018], ["Ga", 0.3315, 0.6684, 0.6043], ["Ga", 0.334, 0.1715, 0.6032], ["Ga", 0.5083, 0.5032, 0.6032], ["Ga", 0.6664, 0.8373, 0.6019], ["Ga", 0.4989, 0.002, 0.6038], ["Ga", 0.6681, 0.3345, 0.6033], ["Ga", 0.8385, 0.6713, 0.6019], ["Ga", 0.8335, 0.1696, 0.6033], ["N", 0.1668, 0.6666, 0.5885], ["N", 0.3338, 0.005, 0.5895], ["N", 0.1677, 0.1726, 0.5892], ["N", 0.3397, 0.5049, 0.59], ["N", 0.4962, 0.8342, 0.589], ["N", 0.5015, 0.3344, 0.5891], ["N", 0.6715, 0.6726, 0.5887], ["N", 0.8365, 0.004, 0.5894], ["N", 0.6657, 0.167, 0.5891], ["N", 0.8336, 0.5017, 0.5886], ["N", 0.0051, 0.8393, 0.5894], ["N", 0.9991, 0.3349, 0.5886], ["Ga", 0.1669, 0.6665, 0.5471], ["Ga", 0.3337, 0.0008, 0.5475], ["Ga", 0.167, 0.1673, 0.5473], ["Ga", 0.3348, 0.5013, 0.5476], ["Ga", 0.4988, 0.8333, 0.5474], ["Ga", 0.5003, 0.3333, 0.5473], ["Ga", 0.6673, 0.6674, 0.547], ["Ga", 0.834, 0.0008, 0.5473], ["Ga", 0.6662, 0.1665, 0.5475], ["Ga", 0.8333, 0.4998, 0.5471], ["Ga", 0.001, 0.8343, 0.5473], ["Ga", 0.9994, 0.3332, 0.547], ["N", 0.0, 0.5, 0.5333], ["N", 0.1667, 0.8333, 0.5333], ["N", 0.0, 0.0, 0.5333], ["N", 0.1667, 0.3333, 0.5333], ["N", 0.3333, 0.6667, 0.5333], ["N", 0.3333, 0.1667, 0.5333], ["N", 0.5, 0.5, 0.5333], ["N", 0.6667, 0.8333, 0.5333], ["N", 0.5, 0.0, 0.5333], ["N", 0.6667, 0.3333, 0.5333], ["N", 0.8333, 0.6667, 0.5333], ["N", 0.8333, 0.1667, 0.5333], ["Ga", 0.0, 0.5, 0.4913], ["Ga", 0.1667, 0.8333, 0.4913], ["Ga", 0.0, 0.0, 0.4913], ["Ga", 0.1667, 0.3333, 0.4913], ["Ga", 0.3333, 0.6667, 0.4913], ["Ga", 0.3333, 0.1667, 0.4913], ["Ga", 0.5, 0.5, 0.4913], ["Ga", 0.6667, 0.8333, 0.4913], ["Ga", 0.5, 0.0, 0.4913], ["Ga", 0.6667, 0.3333, 0.4913], ["Ga", 0.8333, 0.6667, 0.4913], ["Ga", 0.8333, 0.1667, 0.4913], ["N", 0.1667, 0.6667, 0.4775], ["N", 0.3333, 1.0, 0.4775], ["N", 0.1667, 0.1667, 0.4775], ["N", 0.3333, 0.5, 0.4775], ["N", 0.5, 0.8333, 0.4775], ["N", 0.5, 0.3333, 0.4775], ["N", 0.6667, 0.6667, 0.4775], ["N", 0.8333, 1.0, 0.4775], ["N", 0.6667, 0.1667, 0.4775], ["N", 0.8333, 0.5, 0.4775], ["N", 0.0, 0.8333, 0.4775], ["N", 1.0, 0.3333, 0.4775], ["Ga", 0.1667, 0.6667, 0.4355], ["Ga", 0.3333, 1.0, 0.4355], ["Ga", 0.1667, 0.1667, 0.4355], ["Ga", 0.3333, 0.5, 0.4355], ["Ga", 0.5, 0.8333, 0.4355], ["Ga", 0.5, 0.3333, 0.4355], ["Ga", 0.6667, 0.6667, 0.4355], ["Ga", 0.8333, 1.0, 0.4355], ["Ga", 0.6667, 0.1667, 0.4355], ["Ga", 0.8333, 0.5, 0.4355], ["Ga", 0.0, 0.8333, 0.4355], ["Ga", 1.0, 0.3333, 0.4355], ["N", 0.0, 0.5, 0.4217], ["N", 0.1667, 0.8333, 0.4217], ["N", 0.0, 0.0, 0.4217], ["N", 0.1667, 0.3333, 0.4217], ["N", 0.3333, 0.6667, 0.4217], ["N", 0.3333, 0.1667, 0.4217], ["N", 0.5, 0.5, 0.4217], ["N", 0.6667, 0.8333, 0.4217], ["N", 0.5, 0.0, 0.4217], ["N", 0.6667, 0.3333, 0.4217], ["N", 0.8333, 0.6667, 0.4217], ["N", 0.8333, 0.1667, 0.4217], ["Ga", 0.0, 0.5, 0.3797], ["Ga", 0.1667, 0.8333, 0.3797], ["Ga", 0.0, 0.0, 0.3797], ["Ga", 0.1667, 0.3333, 0.3797], ["Ga", 0.3333, 0.6667, 0.3797], ["Ga", 0.3333, 0.1667, 0.3797], ["Ga", 0.5, 0.5, 0.3797], ["Ga", 0.6667, 0.8333, 0.3797], ["Ga", 0.5, 0.0, 0.3797], ["Ga", 0.6667, 0.3333, 0.3797], ["Ga", 0.8333, 0.6667, 0.3797], ["Ga", 0.8333, 0.1667, 0.3797], ["N", 0.1667, 0.6667, 0.3659], ["N", 0.3333, 1.0, 0.3659], ["N", 0.1667, 0.1667, 0.3659], ["N", 0.3333, 0.5, 0.3659], ["N", 0.5, 0.8333, 0.3659], ["N", 0.5, 0.3333, 0.3659], ["N", 0.6667, 0.6667, 0.3659], ["N", 0.8333, 1.0, 0.3659], ["N", 0.6667, 0.1667, 0.3659], ["N", 0.8333, 0.5, 0.3659], ["N", 0.0, 0.8333, 0.3659], ["N", 1.0, 0.3333, 0.3659], ["H", 0.3333, 1.0, 0.344], ["H", 0.1667, 0.1667, 0.344], ["H", 0.3333, 0.5, 0.344], ["H", 0.5, 0.8333, 0.344], ["H", 0.6667, 0.6667, 0.344], ["H", 0.6667, 0.1667, 0.344], ["H", 0.8333, 0.5, 0.344], ["H", 0.0, 0.8333, 0.344], ["H", 1.0, 0.3333, 0.344], ["Ga", 0.9961, 0.5007, 0.999], ["Ga", 0.1656, 0.8393, 0.9996], ["Ga", 0.9954, 0.9977, 0.9979], ["Ga", 0.161, 0.332, 0.9994], ["Ga", 0.3316, 0.6655, 0.0016], ["Ga", 0.3454, 0.1648, 0.0011], ["Ga", 0.4913, 0.4968, 0.9997], ["Ga", 0.6648, 0.8359, 0.003], ["Ga", 0.4928, 0.9971, 0.9987], ["Ga", 0.6631, 0.3387, 0.0037], ["Ga", 0.8276, 0.6673, 0.9987], ["Ga", 0.823, 0.1657, 0.9993], ["N", 0.163, 0.6681, 0.0121], ["N", 0.3312, 0.9947, 0.016], ["N", 0.1685, 0.1639, 0.0107], ["N", 0.3259, 0.4966, 0.0145], ["N", 0.4971, 0.8341, 0.0149], ["N", 0.4971, 0.3375, 0.0156], ["N", 0.6608, 0.6634, 0.0133], ["N", 0.834, 0.0054, 0.0138], ["N", 0.6586, 0.166, 0.014], ["N", 0.8341, 0.5059, 0.0142], ["N", 0.9942, 0.832, 0.0128], ["N", 0.9938, 0.3323, 0.0127], ["Ga", 0.1661, 0.6672, 0.0551], ["Ga", 0.3337, 0.999, 0.0566], ["Ga", 0.1669, 0.1659, 0.0546], ["Ga", 0.3326, 0.4994, 0.056], ["Ga", 0.4995, 0.8341, 0.0562], ["Ga", 0.4992, 0.3339, 0.0568], ["Ga", 0.666, 0.6653, 0.0556], ["Ga", 0.8343, 0.0015, 0.0557], ["Ga", 0.6652, 0.1654, 0.0558], ["Ga", 0.8345, 0.5018, 0.056], ["Ga", 0.9992, 0.8332, 0.0551], ["Ga", 0.999, 0.3333, 0.0552], ["N", 0.0, 0.5, 0.0696], ["N", 0.1667, 0.8333, 0.0696], ["N", 0.0, 0.0, 0.0696], ["N", 0.1667, 0.3333, 0.0696], ["N", 0.3333, 0.6667, 0.0696], ["N", 0.3333, 0.1667, 0.0696], ["N", 0.5, 0.5, 0.0696], ["N", 0.6667, 0.8333, 0.0696], ["N", 0.5, 0.0, 0.0696], ["N", 0.6667, 0.3333, 0.0696], ["N", 0.8333, 0.6667, 0.0696], ["N", 0.8333, 0.1667, 0.0696], ["Ga", 0.0, 0.5, 0.1116], ["Ga", 0.1667, 0.8333, 0.1116], ["Ga", 0.0, 0.0, 0.1116], ["Ga", 0.1667, 0.3333, 0.1116], ["Ga", 0.3333, 0.6667, 0.1116], ["Ga", 0.3333, 0.1667, 0.1116], ["Ga", 0.5, 0.5, 0.1116], ["Ga", 0.6667, 0.8333, 0.1116], ["Ga", 0.5, 0.0, 0.1116], ["Ga", 0.6667, 0.3333, 0.1116], ["Ga", 0.8333, 0.6667, 0.1116], ["Ga", 0.8333, 0.1667, 0.1116], ["N", 0.1667, 0.6667, 0.1254], ["N", 0.3333, 1.0, 0.1254], ["N", 0.1667, 0.1667, 0.1254], ["N", 0.3333, 0.5, 0.1254], ["N", 0.5, 0.8333, 0.1254], ["N", 0.5, 0.3333, 0.1254], ["N", 0.6667, 0.6667, 0.1254], ["N", 0.8333, 1.0, 0.1254], ["N", 0.6667, 0.1667, 0.1254], ["N", 0.8333, 0.5, 0.1254], ["N", 0.0, 0.8333, 0.1254], ["N", 1.0, 0.3333, 0.1254], ["Ga", 0.1667, 0.6667, 0.1674], ["Ga", 0.3333, 1.0, 0.1674], ["Ga", 0.1667, 0.1667, 0.1674], ["Ga", 0.3333, 0.5, 0.1674], ["Ga", 0.5, 0.8333, 0.1674], ["Ga", 0.5, 0.3333, 0.1674], ["Ga", 0.6667, 0.6667, 0.1674], ["Ga", 0.8333, 1.0, 0.1674], ["Ga", 0.6667, 0.1667, 0.1674], ["Ga", 0.8333, 0.5, 0.1674], ["Ga", 0.0, 0.8333, 0.1674], ["Ga", 1.0, 0.3333, 0.1674], ["N", 0.0, 0.5, 0.1812], ["N", 0.1667, 0.8333, 0.1812], ["N", 0.0, 0.0, 0.1812], ["N", 0.1667, 0.3333, 0.1812], ["N", 0.3333, 0.6667, 0.1812], ["N", 0.3333, 0.1667, 0.1812], ["N", 0.5, 0.5, 0.1812], ["N", 0.6667, 0.8333, 0.1812], ["N", 0.5, 0.0, 0.1812], ["N", 0.6667, 0.3333, 0.1812], ["N", 0.8333, 0.6667, 0.1812], ["N", 0.8333, 0.1667, 0.1812], ["Ga", 0.0, 0.5, 0.2232], ["Ga", 0.1667, 0.8333, 0.2232], ["Ga", 0.0, 0.0, 0.2232], ["Ga", 0.1667, 0.3333, 0.2232], ["Ga", 0.3333, 0.6667, 0.2232], ["Ga", 0.3333, 0.1667, 0.2232], ["Ga", 0.5, 0.5, 0.2232], ["Ga", 0.6667, 0.8333, 0.2232], ["Ga", 0.5, 0.0, 0.2232], ["Ga", 0.6667, 0.3333, 0.2232], ["Ga", 0.8333, 0.6667, 0.2232], ["Ga", 0.8333, 0.1667, 0.2232], ["N", 0.1667, 0.6667, 0.237], ["N", 0.3333, 1.0, 0.237], ["N", 0.1667, 0.1667, 0.237], ["N", 0.3333, 0.5, 0.237], ["N", 0.5, 0.8333, 0.237], ["N", 0.5, 0.3333, 0.237], ["N", 0.6667, 0.6667, 0.237], ["N", 0.8333, 1.0, 0.237], ["N", 0.6667, 0.1667, 0.237], ["N", 0.8333, 0.5, 0.237], ["N", 0.0, 0.8333, 0.237], ["N", 1.0, 0.3333, 0.237], ["H", 0.3333, 1.0, 0.2589], ["H", 0.1667, 0.1667, 0.2589], ["H", 0.3333, 0.5, 0.2589], ["H", 0.5, 0.8333, 0.2589], ["H", 0.6667, 0.6667, 0.2589], ["H", 0.6667, 0.1667, 0.2589], ["H", 0.8333, 0.5, 0.2589], ["H", 0.0, 0.8333, 0.2589], ["H", 1.0, 0.3333, 0.2589], ["O", 0.3715, 0.1269, 0.8633], ["Ti", 0.309, 0.0491, 0.9393], ["O", 0.5284, 0.1842, 0.8026], ["O", 0.3981, 0.9214, 0.8588], ["O", 0.3218, 0.1935, 0.6433], ["O", 0.2308, 0.3413, 0.8401], ["O", 0.5789, 0.8798, 0.8039], ["O", 0.3612, 0.6676, 0.9626], ["O", 0.1448, 0.3367, 0.9594], ["O", 0.7927, 0.4651, 0.6866], ["O", 0.4876, 0.9998, 0.6436], ["O", 0.0726, 0.9588, 0.8568], ["Ti", 0.6646, 0.8614, 0.8851], ["Ti", 0.8347, 0.5037, 0.9396], ["Ti", 0.2201, 0.9369, 0.8689], ["O", 0.2783, 0.2108, 0.7442], ["O", 0.8127, 0.6657, 0.9565], ["O", 0.9755, 0.5057, 0.9587], ["Ca", 0.617, 0.5674, 0.7615], ["Ti", 0.2786, 0.6021, 0.7285], ["O", 0.4978, 0.8571, 0.6862], ["Ti", 0.8014, 0.7891, 0.7188], ["O", 0.7729, 0.9668, 0.6924], ["Ti", 0.9871, 0.5692, 0.8751], ["O", 0.6805, 0.3715, 0.9642], ["O", 0.531, 0.269, 0.7525], ["Ti", 0.3401, 0.7397, 0.8706], ["Ti", 0.475, 0.2449, 0.8334], ["Ca", 0.6259, 0.9537, 0.7275], ["O", 0.8267, 0.3407, 0.744], ["Ti", 0.34, 0.8571, 0.6676], ["O", 0.8128, 0.1685, 0.6428], ["Ti", 0.2745, 0.5372, 0.8126], ["O", 0.2951, 0.7028, 0.7996], ["O", 0.1131, 0.5144, 0.747], ["O", 0.3207, 0.9675, 0.7753], ["O", 0.1638, 0.3476, 0.6425], ["O", 0.4946, 0.126, 0.9163], ["O", 0.765, 0.325, 0.9202], ["Ti", 0.1684, 0.1973, 0.6575], ["O", 0.0333, 0.1908, 0.8853], ["O", 0.8258, 0.6594, 0.7363], ["O", 0.1375, 0.3692, 0.7914], ["O", 0.2822, 0.4286, 0.9029], ["Ca", 0.5052, 0.6612, 0.669], ["O", 0.6082, 0.748, 0.9166], ["O", 0.6779, 0.3465, 0.6428], ["O", 0.6558, 0.8557, 0.6404], ["O", 0.0313, 0.0278, 0.6435], ["O", 0.2864, 0.4987, 0.6945], ["Ti", 0.6791, 0.9964, 0.6657], ["Ca", 0.0586, 0.8693, 0.671], ["O", 0.6639, 0.8292, 0.9634], ["Ti", 0.3735, 0.1539, 0.7729], ["O", 0.3108, 0.6541, 0.6441], ["O", 0.8894, 0.5502, 0.8429], ["Ti", 0.0785, 0.1017, 0.7394], ["Ti", 0.9571, 0.0223, 0.8654], ["O", 0.4479, 0.1491, 0.9689], ["O", 0.9958, 0.938, 0.7193], ["O", 0.7267, 0.452, 0.7884], ["Ti", 0.7163, 0.5444, 0.6622], ["Ti", 0.4909, 0.7998, 0.9421], ["O", 0.8644, 0.6718, 0.6413], ["Ti", 0.6778, 0.2535, 0.7701], ["O", 0.0259, 0.4301, 0.8848], ["Ti", 0.8, 0.8225, 0.9397], ["O", 0.9006, 0.5978, 0.905], ["Ti", 0.9723, 0.3301, 0.7624], ["Ca", 0.9466, 0.5503, 0.7217], ["O", 0.3728, 0.5117, 0.7434], ["Ti", 0.1423, 0.5124, 0.6679], ["Ti", 0.6053, 0.7541, 0.8229], ["O", 0.5808, 0.4285, 0.8401], ["O", 0.4464, 0.4532, 0.9614], ["Ti", 0.3321, 0.3675, 0.7154], ["O", 0.3041, 0.9667, 0.6885], ["O", 0.6502, 0.016, 0.8894], ["O", 0.1883, 0.8251, 0.6417], ["O", 0.4541, 0.5866, 0.8083], ["O", 0.683, 0.1659, 0.6877], ["O", 0.4789, 0.39, 0.6987], ["O", 0.7247, 0.6903, 0.8098], ["Ti", 0.5305, 0.0873, 0.8791], ["O", 0.513, 0.7417, 0.8592], ["O", 0.7657, 0.9063, 0.8491], ["Ti", 0.7453, 0.539, 0.8209], ["O", 0.2196, 0.9456, 0.9054], ["O", 0.1935, 0.9116, 0.963], ["O", 0.5133, 0.9641, 0.9586], ["O", 0.5562, 0.5192, 0.6415], ["O", 0.6326, 0.2083, 0.8529], ["O", 0.671, 0.782, 0.7417], ["Ti", 0.6351, 0.1983, 0.9464], ["Ti", 0.8193, 0.3192, 0.6689], ["O", 0.1877, 0.6623, 0.6944], ["O", 0.1713, 0.2081, 0.6964], ["O", 0.0736, 0.0782, 0.7785], ["O", 0.9379, 0.9571, 0.9594], ["O", 0.5962, 0.0612, 0.7656], ["O", 0.1547, 0.7348, 0.8687], ["O", 0.976, 0.1247, 0.8302], ["O", 0.8448, 0.263, 0.7922], ["O", 0.7837, 0.173, 0.9604], ["O", 0.2611, 0.1828, 0.9363], ["Ca", 0.9547, 0.2859, 0.9271], ["O", 0.851, 0.9138, 0.9004], ["Ti", 0.4171, 0.8718, 0.7793], ["Ti", 0.134, 0.2117, 0.8084], ["Ti", 0.1639, 0.3774, 0.8731], ["O", 0.9812, 0.1971, 0.7419], ["O", 0.2393, 0.5632, 0.8511], ["O", 0.001, 0.4832, 0.6416], ["Ti", 0.2976, 0.3621, 0.939], ["Ca", 0.4871, 0.1916, 0.676], ["O", 0.9868, 0.3842, 0.6894], ["Ca", 0.7433, 0.0993, 0.825], ["O", 0.3203, 0.2157, 0.8067], ["O", 0.7166, 0.68, 0.6859], ["O", 0.3947, 0.7832, 0.7454], ["O", 0.3822, 0.7671, 0.9072]]}, "structure_after_r2scan": {"lattice_angstrom": [[9.567, 5.524, 0.0], [-9.567, 5.524, 0.0], [0.0, 0.0, 46.539]], "sites_fractional": [["Ga", 0.0007, 0.5017, 0.6026], ["Ga", 0.1709, 0.8324, 0.6028], ["Ga", 0.0026, 0.0034, 0.6029], ["Ga", 0.168, 0.3405, 0.6017], ["Ga", 0.3317, 0.6672, 0.6045], ["Ga", 0.3348, 0.1707, 0.6031], ["Ga", 0.5086, 0.5023, 0.6034], ["Ga", 0.6667, 0.8367, 0.6019], ["Ga", 0.4988, 0.001, 0.6038], ["Ga", 0.6685, 0.3338, 0.6036], ["Ga", 0.8382, 0.6703, 0.6021], ["Ga", 0.8336, 0.1686, 0.6033], ["N", 0.1673, 0.6653, 0.5886], ["N", 0.334, 0.0041, 0.5895], ["N", 0.1683, 0.1719, 0.5893], ["N", 0.3399, 0.5039, 0.5902], ["N", 0.4965, 0.8336, 0.5893], ["N", 0.5023, 0.3339, 0.5893], ["N", 0.6717, 0.6718, 0.5889], ["N", 0.8367, 0.0034, 0.5894], ["N", 0.666, 0.1665, 0.5894], ["N", 0.8343, 0.501, 0.589], ["N", 0.0052, 0.838, 0.5896], ["N", 0.9995, 0.3341, 0.5888], ["Ga", 0.167, 0.6663, 0.5471], ["Ga", 0.3338, 0.0008, 0.5475], ["Ga", 0.1671, 0.1674, 0.5472], ["Ga", 0.3349, 0.5013, 0.5477], ["Ga", 0.4987, 0.8332, 0.5475], ["Ga", 0.5005, 0.3333, 0.5474], ["Ga", 0.6674, 0.6674, 0.5471], ["Ga", 0.834, 0.0008, 0.5473], ["Ga", 0.6662, 0.1665, 0.5475], ["Ga", 0.8334, 0.4997, 0.5472], ["Ga", 0.0009, 0.834, 0.5473], ["Ga", 0.9995, 0.3332, 0.547], ["N", 0.0, 0.5, 0.5333], ["N", 0.1667, 0.8333, 0.5333], ["N", 0.0, 0.0, 0.5333], ["N", 0.1667, 0.3333, 0.5333], ["N", 0.3333, 0.6667, 0.5333], ["N", 0.3333, 0.1667, 0.5333], ["N", 0.5, 0.5, 0.5333], ["N", 0.6667, 0.8333, 0.5333], ["N", 0.5, 0.0, 0.5333], ["N", 0.6667, 0.3333, 0.5333], ["N", 0.8333, 0.6667, 0.5333], ["N", 0.8333, 0.1667, 0.5333], ["Ga", 0.0, 0.5, 0.4913], ["Ga", 0.1667, 0.8333, 0.4913], ["Ga", 0.0, 0.0, 0.4913], ["Ga", 0.1667, 0.3333, 0.4913], ["Ga", 0.3333, 0.6667, 0.4913], ["Ga", 0.3333, 0.1667, 0.4913], ["Ga", 0.5, 0.5, 0.4913], ["Ga", 0.6667, 0.8333, 0.4913], ["Ga", 0.5, 0.0, 0.4913], ["Ga", 0.6667, 0.3333, 0.4913], ["Ga", 0.8333, 0.6667, 0.4913], ["Ga", 0.8333, 0.1667, 0.4913], ["N", 0.1667, 0.6667, 0.4775], ["N", 0.3333, 1.0, 0.4775], ["N", 0.1667, 0.1667, 0.4775], ["N", 0.3333, 0.5, 0.4775], ["N", 0.5, 0.8333, 0.4775], ["N", 0.5, 0.3333, 0.4775], ["N", 0.6667, 0.6667, 0.4775], ["N", 0.8333, 1.0, 0.4775], ["N", 0.6667, 0.1667, 0.4775], ["N", 0.8333, 0.5, 0.4775], ["N", 0.0, 0.8333, 0.4775], ["N", 1.0, 0.3333, 0.4775], ["Ga", 0.1667, 0.6667, 0.4355], ["Ga", 0.3333, 1.0, 0.4355], ["Ga", 0.1667, 0.1667, 0.4355], ["Ga", 0.3333, 0.5, 0.4355], ["Ga", 0.5, 0.8333, 0.4355], ["Ga", 0.5, 0.3333, 0.4355], ["Ga", 0.6667, 0.6667, 0.4355], ["Ga", 0.8333, 1.0, 0.4355], ["Ga", 0.6667, 0.1667, 0.4355], ["Ga", 0.8333, 0.5, 0.4355], ["Ga", 0.0, 0.8333, 0.4355], ["Ga", 1.0, 0.3333, 0.4355], ["N", 0.0, 0.5, 0.4217], ["N", 0.1667, 0.8333, 0.4217], ["N", 0.0, 0.0, 0.4217], ["N", 0.1667, 0.3333, 0.4217], ["N", 0.3333, 0.6667, 0.4217], ["N", 0.3333, 0.1667, 0.4217], ["N", 0.5, 0.5, 0.4217], ["N", 0.6667, 0.8333, 0.4217], ["N", 0.5, 0.0, 0.4217], ["N", 0.6667, 0.3333, 0.4217], ["N", 0.8333, 0.6667, 0.4217], ["N", 0.8333, 0.1667, 0.4217], ["Ga", 0.0, 0.5, 0.3797], ["Ga", 0.1667, 0.8333, 0.3797], ["Ga", 0.0, 0.0, 0.3797], ["Ga", 0.1667, 0.3333, 0.3797], ["Ga", 0.3333, 0.6667, 0.3797], ["Ga", 0.3333, 0.1667, 0.3797], ["Ga", 0.5, 0.5, 0.3797], ["Ga", 0.6667, 0.8333, 0.3797], ["Ga", 0.5, 0.0, 0.3797], ["Ga", 0.6667, 0.3333, 0.3797], ["Ga", 0.8333, 0.6667, 0.3797], ["Ga", 0.8333, 0.1667, 0.3797], ["N", 0.1667, 0.6667, 0.3659], ["N", 0.3333, 1.0, 0.3659], ["N", 0.1667, 0.1667, 0.3659], ["N", 0.3333, 0.5, 0.3659], ["N", 0.5, 0.8333, 0.3659], ["N", 0.5, 0.3333, 0.3659], ["N", 0.6667, 0.6667, 0.3659], ["N", 0.8333, 1.0, 0.3659], ["N", 0.6667, 0.1667, 0.3659], ["N", 0.8333, 0.5, 0.3659], ["N", 0.0, 0.8333, 0.3659], ["N", 1.0, 0.3333, 0.3659], ["H", 0.3333, 1.0, 0.344], ["H", 0.1667, 0.1667, 0.344], ["H", 0.3333, 0.5, 0.344], ["H", 0.5, 0.8333, 0.344], ["H", 0.6667, 0.6667, 0.344], ["H", 0.6667, 0.1667, 0.344], ["H", 0.8333, 0.5, 0.344], ["H", 0.0, 0.8333, 0.344], ["H", 1.0, 0.3333, 0.344], ["Ga", 0.9989, 0.499, 0.9996], ["Ga", 0.1674, 0.8367, 0.9998], ["Ga", 0.9967, 0.9953, 0.9982], ["Ga", 0.1635, 0.3296, 0.9989], ["Ga", 0.3347, 0.6653, 0.0012], ["Ga", 0.3478, 0.1631, 0.0006], ["Ga", 0.4921, 0.4938, 0.9994], ["Ga", 0.6655, 0.8348, 0.0019], ["Ga", 0.4933, 0.9961, 0.9975], ["Ga", 0.6651, 0.3363, 0.0028], ["Ga", 0.8297, 0.6645, 0.9989], ["Ga", 0.8249, 0.1634, 0.9992], ["N", 0.1659, 0.6665, 0.0124], ["N", 0.3324, 0.9935, 0.0158], ["N", 0.1706, 0.1621, 0.0107], ["N", 0.3276, 0.4949, 0.0141], ["N", 0.4993, 0.8341, 0.0145], ["N", 0.4999, 0.3355, 0.0153], ["N", 0.662, 0.6623, 0.0127], ["N", 0.8348, 0.0028, 0.0137], ["N", 0.6603, 0.1641, 0.0137], ["N", 0.8355, 0.5032, 0.0141], ["N", 0.9963, 0.8298, 0.013], ["N", 0.9965, 0.3301, 0.0126], ["Ga", 0.1667, 0.6672, 0.0552], ["Ga", 0.334, 0.9991, 0.0565], ["Ga", 0.1673, 0.1657, 0.0545], ["Ga", 0.3327, 0.4991, 0.0557], ["Ga", 0.4998, 0.8345, 0.0559], ["Ga", 0.4997, 0.3338, 0.0565], ["Ga", 0.6659, 0.6654, 0.0553], ["Ga", 0.8341, 0.0011, 0.0556], ["Ga", 0.665, 0.1651, 0.0555], ["Ga", 0.8342, 0.5012, 0.0559], ["Ga", 0.9996, 0.8328, 0.0552], ["Ga", 0.9994, 0.3327, 0.0552], ["N", 0.0, 0.5, 0.0696], ["N", 0.1667, 0.8333, 0.0696], ["N", 0.0, 0.0, 0.0696], ["N", 0.1667, 0.3333, 0.0696], ["N", 0.3333, 0.6667, 0.0696], ["N", 0.3333, 0.1667, 0.0696], ["N", 0.5, 0.5, 0.0696], ["N", 0.6667, 0.8333, 0.0696], ["N", 0.5, 0.0, 0.0696], ["N", 0.6667, 0.3333, 0.0696], ["N", 0.8333, 0.6667, 0.0696], ["N", 0.8333, 0.1667, 0.0696], ["Ga", 0.0, 0.5, 0.1116], ["Ga", 0.1667, 0.8333, 0.1116], ["Ga", 0.0, 0.0, 0.1116], ["Ga", 0.1667, 0.3333, 0.1116], ["Ga", 0.3333, 0.6667, 0.1116], ["Ga", 0.3333, 0.1667, 0.1116], ["Ga", 0.5, 0.5, 0.1116], ["Ga", 0.6667, 0.8333, 0.1116], ["Ga", 0.5, 0.0, 0.1116], ["Ga", 0.6667, 0.3333, 0.1116], ["Ga", 0.8333, 0.6667, 0.1116], ["Ga", 0.8333, 0.1667, 0.1116], ["N", 0.1667, 0.6667, 0.1254], ["N", 0.3333, 1.0, 0.1254], ["N", 0.1667, 0.1667, 0.1254], ["N", 0.3333, 0.5, 0.1254], ["N", 0.5, 0.8333, 0.1254], ["N", 0.5, 0.3333, 0.1254], ["N", 0.6667, 0.6667, 0.1254], ["N", 0.8333, 1.0, 0.1254], ["N", 0.6667, 0.1667, 0.1254], ["N", 0.8333, 0.5, 0.1254], ["N", 0.0, 0.8333, 0.1254], ["N", 1.0, 0.3333, 0.1254], ["Ga", 0.1667, 0.6667, 0.1674], ["Ga", 0.3333, 1.0, 0.1674], ["Ga", 0.1667, 0.1667, 0.1674], ["Ga", 0.3333, 0.5, 0.1674], ["Ga", 0.5, 0.8333, 0.1674], ["Ga", 0.5, 0.3333, 0.1674], ["Ga", 0.6667, 0.6667, 0.1674], ["Ga", 0.8333, 1.0, 0.1674], ["Ga", 0.6667, 0.1667, 0.1674], ["Ga", 0.8333, 0.5, 0.1674], ["Ga", 0.0, 0.8333, 0.1674], ["Ga", 1.0, 0.3333, 0.1674], ["N", 0.0, 0.5, 0.1812], ["N", 0.1667, 0.8333, 0.1812], ["N", 0.0, 0.0, 0.1812], ["N", 0.1667, 0.3333, 0.1812], ["N", 0.3333, 0.6667, 0.1812], ["N", 0.3333, 0.1667, 0.1812], ["N", 0.5, 0.5, 0.1812], ["N", 0.6667, 0.8333, 0.1812], ["N", 0.5, 0.0, 0.1812], ["N", 0.6667, 0.3333, 0.1812], ["N", 0.8333, 0.6667, 0.1812], ["N", 0.8333, 0.1667, 0.1812], ["Ga", 0.0, 0.5, 0.2232], ["Ga", 0.1667, 0.8333, 0.2232], ["Ga", 0.0, 0.0, 0.2232], ["Ga", 0.1667, 0.3333, 0.2232], ["Ga", 0.3333, 0.6667, 0.2232], ["Ga", 0.3333, 0.1667, 0.2232], ["Ga", 0.5, 0.5, 0.2232], ["Ga", 0.6667, 0.8333, 0.2232], ["Ga", 0.5, 0.0, 0.2232], ["Ga", 0.6667, 0.3333, 0.2232], ["Ga", 0.8333, 0.6667, 0.2232], ["Ga", 0.8333, 0.1667, 0.2232], ["N", 0.1667, 0.6667, 0.237], ["N", 0.3333, 1.0, 0.237], ["N", 0.1667, 0.1667, 0.237], ["N", 0.3333, 0.5, 0.237], ["N", 0.5, 0.8333, 0.237], ["N", 0.5, 0.3333, 0.237], ["N", 0.6667, 0.6667, 0.237], ["N", 0.8333, 1.0, 0.237], ["N", 0.6667, 0.1667, 0.237], ["N", 0.8333, 0.5, 0.237], ["N", 0.0, 0.8333, 0.237], ["N", 1.0, 0.3333, 0.237], ["H", 0.3333, 1.0, 0.2589], ["H", 0.1667, 0.1667, 0.2589], ["H", 0.3333, 0.5, 0.2589], ["H", 0.5, 0.8333, 0.2589], ["H", 0.6667, 0.6667, 0.2589], ["H", 0.6667, 0.1667, 0.2589], ["H", 0.8333, 0.5, 0.2589], ["H", 0.0, 0.8333, 0.2589], ["H", 1.0, 0.3333, 0.2589], ["O", 0.3771, 0.0928, 0.8591], ["Ti", 0.3229, 0.0329, 0.9392], ["O", 0.5033, 0.189, 0.8026], ["O", 0.395, 0.8798, 0.8593], ["O", 0.323, 0.1906, 0.6433], ["O", 0.2489, 0.2733, 0.8438], ["O", 0.5771, 0.8372, 0.8053], ["O", 0.3701, 0.6661, 0.9626], ["O", 0.1484, 0.3208, 0.9586], ["O", 0.8003, 0.4667, 0.6867], ["O", 0.4872, 0.9972, 0.6437], ["O", 0.073, 0.932, 0.8597], ["Ti", 0.657, 0.8254, 0.8876], ["Ti", 0.845, 0.4988, 0.9397], ["Ti", 0.2217, 0.9025, 0.8684], ["O", 0.2739, 0.1923, 0.744], ["O", 0.818, 0.6581, 0.9571], ["O", 0.9831, 0.5008, 0.9594], ["Ca", 0.6204, 0.5814, 0.7647], ["Ti", 0.2809, 0.5939, 0.728], ["O", 0.5017, 0.8586, 0.6864], ["Ti", 0.8006, 0.7835, 0.7191], ["O", 0.7737, 0.9638, 0.6928], ["Ti", 0.9831, 0.5363, 0.8753], ["O", 0.6873, 0.3664, 0.9631], ["O", 0.5324, 0.2099, 0.748], ["Ti", 0.3282, 0.6947, 0.8706], ["Ti", 0.4048, 0.2275, 0.8329], ["Ca", 0.6317, 0.9619, 0.7279], ["O", 0.8246, 0.3351, 0.7452], ["Ti", 0.3408, 0.8524, 0.6674], ["O", 0.8143, 0.1679, 0.6429], ["Ti", 0.2785, 0.5218, 0.8088], ["O", 0.2975, 0.6861, 0.7998], ["O", 0.116, 0.5049, 0.7479], ["O", 0.3198, 0.9399, 0.7744], ["O", 0.1648, 0.3451, 0.6427], ["O", 0.5101, 0.1243, 0.9147], ["O", 0.7797, 0.3225, 0.9199], ["Ti", 0.17, 0.1937, 0.6574], ["O", 0.0302, 0.164, 0.8865], ["O", 0.823, 0.6551, 0.7376], ["O", 0.1345, 0.3461, 0.7927], ["O", 0.2878, 0.398, 0.9014], ["Ca", 0.5078, 0.6612, 0.669], ["O", 0.6054, 0.7121, 0.9182], ["O", 0.6786, 0.3448, 0.6433], ["O", 0.6576, 0.8537, 0.6406], ["O", 0.0327, 0.0257, 0.6432], ["O", 0.2902, 0.4897, 0.6949], ["Ti", 0.6813, 0.9944, 0.6659], ["Ca", 0.0555, 0.8617, 0.6701], ["O", 0.6671, 0.8321, 0.9622], ["Ti", 0.3762, 0.1237, 0.7708], ["O", 0.3128, 0.6526, 0.6445], ["O", 0.8708, 0.5051, 0.8443], ["Ti", 0.0764, 0.0939, 0.7364], ["Ti", 0.9543, 0.9952, 0.8668], ["O", 0.4546, 0.1435, 0.969], ["O", 0.9967, 0.9294, 0.7168], ["O", 0.7136, 0.4279, 0.7881], ["Ti", 0.7151, 0.5391, 0.6624], ["Ti", 0.493, 0.7929, 0.9399], ["O", 0.8614, 0.6701, 0.6417], ["Ti", 0.6809, 0.2496, 0.7732], ["O", 0.0402, 0.4117, 0.8844], ["Ti", 0.8033, 0.813, 0.9408], ["O", 0.9157, 0.5894, 0.905], ["Ti", 0.9726, 0.3211, 0.7614], ["Ca", 0.947, 0.5472, 0.7231], ["O", 0.3768, 0.5021, 0.744], ["Ti", 0.1431, 0.5033, 0.6679], ["Ti", 0.6025, 0.7201, 0.8263], ["O", 0.5607, 0.3925, 0.8416], ["O", 0.4446, 0.4366, 0.9615], ["Ti", 0.3349, 0.3576, 0.7164], ["O", 0.3008, 0.9581, 0.6887], ["O", 0.6072, 0.9477, 0.9003], ["O", 0.1888, 0.8211, 0.6415], ["O", 0.456, 0.557, 0.8071], ["O", 0.6856, 0.1641, 0.6879], ["O", 0.4794, 0.376, 0.6996], ["O", 0.727, 0.6597, 0.8141], ["Ti", 0.53, 0.0502, 0.8786], ["O", 0.5078, 0.7019, 0.8612], ["O", 0.7619, 0.8796, 0.8513], ["Ti", 0.7276, 0.498, 0.8235], ["O", 0.2462, 0.9224, 0.9045], ["O", 0.2019, 0.8988, 0.9624], ["O", 0.5047, 0.9537, 0.9571], ["O", 0.5559, 0.5166, 0.6417], ["O", 0.6661, 0.1374, 0.8561], ["O", 0.6789, 0.7893, 0.7427], ["Ti", 0.6439, 0.1944, 0.9449], ["Ti", 0.8209, 0.3173, 0.669], ["O", 0.1936, 0.653, 0.6956], ["O", 0.1718, 0.2017, 0.6964], ["O", 0.0383, 0.0548, 0.7752], ["O", 0.9419, 0.9494, 0.96], ["O", 0.5999, 0.0359, 0.7741], ["O", 0.1485, 0.6988, 0.8659], ["O", 0.9728, 0.0981, 0.8315], ["O", 0.8461, 0.2488, 0.7917], ["O", 0.7863, 0.1639, 0.9602], ["O", 0.2664, 0.1614, 0.9358], ["Ca", 0.9626, 0.2755, 0.9268], ["O", 0.8491, 0.8914, 0.9022], ["Ti", 0.429, 0.8577, 0.7797], ["Ti", 0.1141, 0.1748, 0.8056], ["Ti", 0.1725, 0.3387, 0.8718], ["O", 0.9832, 0.1961, 0.7388], ["O", 0.2428, 0.5161, 0.8478], ["O", 0.0047, 0.4823, 0.6419], ["Ti", 0.2998, 0.3394, 0.9387], ["Ca", 0.4856, 0.1822, 0.6766], ["O", 0.989, 0.3797, 0.6897], ["Ca", 0.7462, 0.0588, 0.8193], ["O", 0.2767, 0.1626, 0.8012], ["O", 0.7108, 0.6708, 0.6871], ["O", 0.405, 0.7723, 0.7454], ["O", 0.3575, 0.7109, 0.907]]}, "definitions": "The barrier for holes is the channel's valence edge less the insulator's, and that for electrons is the insulator's conduction edge less the channel's. By our own rule, the glass's valence edge passes over one filled level for every 20 anions, which in oxides usually puts it 0.2 to 0.7 eV under the highest, and with nitrogen can put it further. Its conduction edge passes over up to as many empty levels that are spread over fewer than ten atoms.", "run_times": ["r²SCAN and HSE06 on the channel's crystal (4 atoms): 11 s on 16 vCPUs (Intel Xeon).", "melt, quench and vibrations of the glass with PET-MAD, 6 runs (112 atoms): 832 to 1,968 s each on 4 vCPUs (AMD EPYC, Intel Xeon).", "r²SCAN relaxation of the glass in the DFT code, 6 runs (112 atoms): 443 to 1,408 s each on 16 vCPUs (Intel Xeon).", "levels of the glass in the DFT code, once with HSE06 and twice with dielectric-dependent PBE0, 6 runs (112 atoms): 625 to 1,072 s each on 16 vCPUs (Intel Xeon).", "melt and quench of the insulator on the channel with PET-MAD, 10 runs (289 atoms): 631 to 1,719 s each on 16 vCPUs (AMD EPYC, Intel Xeon).", "r²SCAN relaxation of the stack in the DFT code, 10 runs (379 atoms): 411 to 1,084 s each on 16 vCPUs (Intel Xeon)."]}